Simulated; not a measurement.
{"formula": "Zn2MnSe3", "space_group": "Cc", "property": "electric field gradients and quadrupole couplings", "method": {"name": "r²SCAN", "program": "dft", "known_error": "In our tests on 74 crystals, none a known magnet or with a U, 83 quadrupole couplings lay typically 10% from the measured ones, but small ones can be far off, and in four salts with nearly degenerate d orbitals Fe's Mössbauer splittings were mostly 1.6 to 3 times too large."}, "notes": ["The gradients are for atoms at rest. Vzz is the tensor's principal value of largest size. A coupling is the size of eQVzz/h, for the isotope's tabulated quadrupole moment Q (Stone, IAEA, INDC(NDS)-0833, 2021). A site's number counts its element's sites in the structure's order.", "The gradients are those of the magnetic state, whose order, uneven filling of the orbitals or slight distortion can give a site a gradient or an asymmetry that the structure's symmetry forbids. Where it makes a site's atoms differ, the largest is given. An NQR line leaves out the hyperfine field of that order, which would split it.", "The remaining notes are on the crystal's structure and ground state.", "r²SCAN can choose the wrong magnetic order, or give one to a crystal that really has none."], "caution": "Some of these results are doubtful; see the notes after them.", "structure": {"cell": {"a": 7.024, "b": 12.175, "c": 6.989, "beta": 109.31}, "sites": [["Zn", "4a", -0.0001, 0.0835, -0.0004], ["Zn", "4a", 0, 0.2474, 0.5], ["Mn", "4a", 0.0007, 0.4165, 0.9994], ["Se", "4a", 0.1184, 0.0822, 0.3721], ["Se", "4a", 0.1285, 0.2461, 0.8731], ["Se", "4a", 0.1297, 0.412, 0.3807]], "relaxed_in": "r²SCAN", "starting_structure": "a calculated one from the Alexandria database"}, "values": {"sites": {"Zn1": {"Vzz_1e21_V_per_m2": -0.37, "asymmetry": 0.4, "isotope": "67Zn", "quadrupole_coupling_size_MHz": 1.08, "highest_NQR_line_MHz": 0.315}, "Zn2": {"Vzz_1e21_V_per_m2": 0.39, "asymmetry": 0.23, "isotope": "67Zn", "quadrupole_coupling_size_MHz": 1.16, "highest_NQR_line_MHz": 0.344}, "Mn": {"Vzz_1e21_V_per_m2": 0.31, "asymmetry": 0.53, "isotope": "55Mn", "quadrupole_coupling_size_MHz": 2.45, "highest_NQR_line_MHz": 0.698}, "Se1": {"Vzz_1e21_V_per_m2": -6.02, "asymmetry": 0.07}, "Se2": {"Vzz_1e21_V_per_m2": -6.31, "asymmetry": 0.15}, "Se3": {"Vzz_1e21_V_per_m2": -5.75, "asymmetry": 0.98}}}, "ground_state": {"method": "r²SCAN", "program": "dft", "energy_above_hull_meV_per_atom": 10, "magnetic_order": "antiferromagnetic"}, "notes_on_the_results": {"notes": ["By Löwdin's projections, Mn's d orbitals hold 5.36 electrons, and dxy + dx²−y² − (dxz + dyz)/2 − dz² is +0.01, with z along the axis of Vzz. These counts move charge from anions to cations, so they compare only between sites with like neighbours, and to about 0.03 electron. A positive imbalance makes Vzz more positive, but uneven p orbitals, which aren't counted, often outweigh it.", "Where the asymmetry is near 1, Vzz's sign and axis say little.", "The remaining notes are on the crystal's structure and ground state.", "Without a U, the gap in r²SCAN of a compound with moments on an open d shell can be several times too narrow."]}, "run_times": {"this_property": ["r²SCAN single point with electric field gradients (24 atoms, 80 k-points, spin-polarised): 95 s on 16 vCPUs (AMD EPYC).", "r²SCAN single point (24 atoms, 80 k-points, spin-polarised): 1.7 min on 16 vCPUs (AMD EPYC).", "Together these used 53 vCPU-minutes."]}}